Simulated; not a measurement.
{"formula": "Nb3O", "space_group": "R-3c", "property": "relaxed structure and formation energy", "method": {"name": "r²SCAN", "program": "dft", "known_error": "On compounds other than oxides and halides in our tests, it missed measured formation enthalpies by 0.06 eV per atom and volumes by 1.6% on average. Its competing phases and elements may have used one too. Put on one zero, their energies agreed within 0.13 meV per atom in nine of ten, but about one magnetic run in fifty ended in another state."}, "notes": ["A learned potential took the relaxation's first steps, and DFT finished it. No distortion of lower symmetry was looked for, except any that an order of spins or orbitals brings, so the crystal may be unstable against one.", "The hull is built from a list of measured and predicted phases of these elements, in the same method. Most of those were relaxed by a learned potential and then loosely by DFT, which in a few left the potential's cell as it was.", "In our tests the cohesive energies of 22 transition metals missed by 0.4 eV per atom on average, and a compound carries its elements' errors in proportion.", "The states at the Fermi level are averaged over about 0.1 eV.", "The formation energy is relative to bcc Nb and O₂ molecules.", "Our list of phases has no other structure of this formula, so none was compared."], "structure": {"cell": {"a": 5.242, "c": 15.012}, "sites": [["Nb", "18e", 0.3253, 0, 0.25], ["O", "6b", 0, 0, 0]], "relaxed_in": "r²SCAN", "before_relaxation": {"source": "a calculated one from the Alexandria database", "space_group": "R-3c", "cell": {"a": 5.285, "c": 15.109}, "sites": [["Nb", "18e", 0.3233, 0, 0.25], ["O", "6b", 0, 0, 0]]}}, "values": {"formation_energy_eV_per_atom": -0.968, "energy_above_hull_meV_per_atom": 142, "cohesive_energy_eV_per_atom": 6.5, "band_gap_eV": 0.0, "states_at_fermi_level_per_eV_per_atom": 0.62, "unenhanced_sommerfeld_coefficient_mJ_per_K2_per_mol_of_atoms": 1.46, "density_g_per_cm3": 8.22, "volume_Å3_per_atom": 14.88, "magnetic_order": "none", "dimensions_of_bonding": 3, "is_polar": false, "nearest_neighbours_Å": {"Nb–O": 2.17}, "neighbours": {"Nb": "2 O at 2.17 Å (130° apart) and 12 Nb (2 at 2.95, 2 at 3.03 and 8 at 3.06 Å)", "O": "6 Nb at 2.17 Å [ONb₆ octahedron]"}, "lowest_mixture_of_other_formulas": [{"formula": "NbO", "space_group": "Pm-3m", "share_of_atoms": 0.5, "formation_energy_eV_per_atom": -2.218, "structure_is_from": "the Materials Project"}, {"formula": "Nb", "share_of_atoms": 0.5}], "energy_above_that_mixture_meV_per_atom": 142}, "notes_on_the_results": {"notes": ["No lower state came from starting with parallel spins."]}, "run_times": {"relaxation_and_ground_state": ["The learned potential PET-MAD, first guess at the structure, which DFT may not use (8 atoms): 12 s on 4 vCPUs (AMD EPYC).", "r²SCAN single point, 5 runs (8 atoms): from 4 s (320 k-points, light settings) to 12 s (320 k-points, spin-polarised, light settings) on 4 vCPUs (AMD EPYC), summing to 42 s.", "r²SCAN relaxation (8 atoms, 7×7×7 k-mesh, 6 steps): 14 s on 4 vCPUs (AMD EPYC).", "r²SCAN single point with band energies (8 atoms, 432 k-points, bands at 209 k-points): 9 s on 16 vCPUs (AMD EPYC).", "Together these used 6.9 vCPU-minutes."]}}